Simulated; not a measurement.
{"formula": "Mg2HgTe3", "space_group": "Cc", "property": "point defect", "of": {"defect": "interstitial Mg"}, "method": {"name": "r²SCAN+rVV10 supercell at one k-point, searched from several starting structures in PBEsol, corrected for its size, and set against HSE06's band edges", "program": "VASP 6.6.1, with our DFT code for the band edges and the permittivity, and pydefect 0.10.1 for the correction", "known_error": "This sort of defect wasn't checked systematically, but donors' levels deeper than 0.1 eV were 0.4 eV from measured ones on average, and anion vacancies' 0.6 eV; formation energies were 0.5 eV off for Schottky and Frenkel pairs, nearly all in halides, and a like calculation of neutral oxygen vacancies was 0.8 eV off."}, "notes": ["Charges from +2 to 0 were calculated, in a supercell of 48 atoms whose images lie 12.1 Å apart. There, at one mean-value k-point, away from Γ, VASP relaxed seven defect structures with PBEsol, and then, with r²SCAN+rVV10, the best at each charge that the defect held. A relaxation stops, often at its first step in the second functional, once it is predicted to gain under 4 meV more in the first or 8 meV in the second, and that gain is counted. One that runs out of steps may have up to 50 meV left. The size correction (after Kumagai and Oba) uses a static permittivity of 10.3 to 11.1 by axis.", "Only its likeliest places were calculated, so a lower one may have been missed. Only the nearest neighbours are listed, so longer bonds may be left out.", "The remaining notes are on the crystal's structure and ground state.", "The gap in r²SCAN+rVV10 is typically 20 to 30% too narrow, by our tests.", "With spin–orbit coupling a gap in r²SCAN+rVV10 is usually too narrow, so it needn't be nearer the real one than the gap without."], "caution": "Some of these results are doubtful; see the notes after them.", "values": {"host_band_gap_eV": 2.08, "stable_charges": [2, 0], "further_charges_may_be_stable": true, "transition_levels": [{"charges": "+2/0", "above_valence_band_eV": 1.51, "below_conduction_band_eV": 0.57}], "formation_energy_with_fermi_level_at_valence_band_top_eV": {"+2": -0.78, "0": 2.24}, "formation_energy_with_fermi_level_in_mid_gap_eV": 1.3, "growth_for_these_energies": {"favours_the_defect": "most", "chemical_potentials_from_elements_at_0_K_eV": {"Mg": -1.74}, "in_equilibrium_with": ["the phases into which the crystal would decompose, in its place", "elemental Hg", "solid HgTe from the Materials Project", "solid MgTe from the Materials Project"]}, "opposite_growth": {"chemical_potentials_from_elements_at_0_K_eV": {"Mg": -1.97}, "in_equilibrium_with": ["the phases into which the crystal would decompose, in its place", "solid MgTe from the Materials Project", "solid MgTe₂ from the Materials Project"], "adds_to_formation_energy_eV": 0.23}}, "structure": {"cell": {"a": 7.917, "b": 13.709, "c": 7.936, "beta": 109.59}, "sites": [["Mg", "4a", 0, 0.0827, 0], ["Mg", "4a", 0.0044, 0.2496, 0.5006], ["Hg", "4a", 0.0025, 0.4159, 0.9991], ["Te", "4a", 0.3739, 0.0854, 0.1207], ["Te", "4a", 0.3771, 0.253, 0.6286], ["Te", "4a", 0.3832, 0.4161, 0.128]], "relaxed_in": "r²SCAN+rVV10", "starting_structure": "a calculated one from the Alexandria database"}, "ground_state": {"method": "r²SCAN+rVV10", "program": "our DFT code", "energy_above_hull_meV_per_atom": 12, "magnetic_order": "none"}, "notes_on_the_results": {"notes": ["Aligned by the mean electrostatic potential, HSE06's valence-band top lies 0.25 eV below r²SCAN+rVV10's, and its conduction-band bottom 0.12 eV above r²SCAN+rVV10's, whose gap is 1.71 eV with the supercell's settings. These values leave out spin–orbit coupling, which narrows the ground state's gap by 0.24 eV. Unless it is said below, a deep level stays put while those edges move, so its depth changes by that edge's shift.", "The level (+2/0) takes more than one electron at once, but there the charge +1 lies 0.06 eV higher with its electron self-trapped (and its self-interaction taken out), so near that a negative U isn't shown.", "At a charge of +2, it has 4 Te at 2.78 to 2.82 Å, 2 Hg at 3.32 to 3.38 Å and 3 Mg at 3.37 Å. At a charge of 0, it has 1 Hg at 2.72 Å, 4 Te at 2.79 to 3.03 Å and 2 Mg at 3.31 to 3.35 Å, and one Hg atom has moved 2.1 Å off its site.", "These energies put the crystal 12 meV per atom above its competing phases of other formulas, which is within the functional's error, so it is taken as level with them, which narrows the chemical potentials' range or fixes them. From its element at 0 K, whatever else that would form, it costs 1.74 eV less.", "The following capture's numbers are only for information, and aren't settled, since one of its two states is never stable. At a charge of +1 the defect can capture a hole from the valence-band top, which frees 1.57 eV. The atoms then move, by 9.1 amu^½ Å in mass-weighted distance, and give 0.64 eV to phonons, so the emission peaks at 0.93 eV. Of that relaxation, 0.07 eV is the correction for the cell's size, mostly for the ions' polarisation beyond it. The motion and its forces are only those within the cell. By the forces that set off that motion, the phonons' mean energy is 16 meV, and so the Huang–Rhys factor is 41. That makes the band 0.24 eV wide at half its height in the cold, and 0.44 eV at 300 K. The two states' parabolas cross 0.34 eV up, which is the classical barrier to capture without light. Any error in HSE06's gap passes into these energies. This capture is at the level (+2/+1), 1.57 eV above the valence-band top and 0.51 eV below the conduction-band bottom. That isn't among the levels above, since the state at a charge of +1 misses being stable by 0.06 eV where it comes nearest. In that state the electron traps itself. 35% of its orbital is on one Hg, with 51% in all on four Te nearby. The Hg's 4 bonds to Te, of 2.78 to 2.97 Å, lengthen by between 0.12 and 0.28 Å.", "No run was made at a negative charge, since the search stops where PBEsol shows no level of the defect's own for more electrons, so such a state isn't ruled out.", "With the Fermi level at the valence-band top, the formation energy is 0.79 eV at a charge of +1. By these runs that charge is never stable.", "With the Fermi level less than 0.39 eV above the valence-band top its energy is below zero, so it would form until it had pushed the Fermi level back."]}, "run_times": {"this_property": ["Our DFT code, r²SCAN single point, 2 runs (12 atoms): 13 s (3×3×3 k-mesh) and 30 s (96 k-points) on 4 vCPUs (AMD EPYC).", "Our DFT code, r²SCAN single point with band energies (12 atoms, 3×3×3 k-mesh, bands at 80 k-points): 18 s on 16 vCPUs (AMD EPYC).", "Our DFT code, r²SCAN single point with band energies, 4 runs (12 atoms): from 15 s (3×3×3 k-mesh, bands at 8 k-points) to 34 s (60 k-points, bands at 4 k-points) on 4 vCPUs (AMD EPYC), summing to 85 s.", "Our DFT code, HSE06 single point with band energies (12 atoms, 3×3×3 k-mesh, bands at 3 k-points): 2.5 min on 16 vCPUs (AMD EPYC).", "Our DFT code, r²SCAN DFPT Γ-point phonons, permittivity and Born charges with their ground state (12 atoms, 36 k-points, 6×6×6 k-mesh for the density and further k-points of its own for the field's response): 3.6 min on 16 vCPUs (AMD EPYC).", "pydefect, finite-size charge corrections, 11 runs: 2 to 4 s each on 4 vCPUs (AMD EPYC), summing to 33 s.", "Its runs, timed or not, include those on the perfect crystal, and any on an element, but not those behind its hull of competing phases."]}}